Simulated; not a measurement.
{"formula": "Cu3AsS4", "space_group": "Pmn2_1", "property": "point defect", "of": {"defect": "As on S's site", "site": ["S", "2a", 0, 0.1575, 0.3719]}, "method": {"name": "HSE06 supercell at one k-point, with the atoms held where r²SCAN left them after a search in PBEsol, and corrected for its size", "program": "VASP 6.6.1, with our DFT code for the band gap and the permittivities, and pydefect 0.10.1 for the correction", "known_error": "This sort of defect wasn't checked systematically, but donors' levels deeper than 0.1 eV were 0.3 eV from measured ones on average, and anion vacancies' 0.5 eV."}, "notes": ["Only the nearest neighbours are listed, so longer bonds may be left out.", "The remaining notes are on the crystal's structure and ground state.", "r²SCAN puts Cu's and Ag's filled d levels too high, so such a compound's gap is typically 0.6 to 1.1 eV too narrow, and can close."], "caution": "Some of these results are doubtful; see the notes after them.", "values": {"host_band_gap_eV": 0.94}, "structure": {"cell": {"a": 7.373, "b": 6.407, "c": 6.127}, "sites": [["Cu", "2a", 0, 0.1595, 0], ["Cu", "4b", 0.2494, 0.3285, 0.5047], ["As", "2a", 0, 0.83, 0.498], ["S", "2a", 0, 0.1575, 0.3719], ["S", "2a", 0, 0.8268, 0.8646], ["S", "4b", 0.2489, 0.6626, 0.3747]], "relaxed_in": "r²SCAN", "starting_structure": "a measured one from the Crystallography Open Database"}, "ground_state": {"method": "r²SCAN", "program": "our DFT code", "energy_above_hull_meV_per_atom": 24, "magnetic_order": "none"}, "notes_on_the_results": {"notes": ["Charges from +1 to −1 were calculated, in a supercell of 64 atoms whose images lie 11.5 Å apart. There, at one mean-value k-point, away from Γ, VASP relaxed eight defect structures with PBEsol, and then, with r²SCAN, the best at each charge that the defect held. A relaxation stops, often at its first step in the second functional, once it is predicted to gain under 4 meV more in the first or 8 meV in the second, and that gain is counted. One that runs out of steps may have up to 50 meV left. The size correction (after Kumagai and Oba) uses a static permittivity of 13.2 to 14.4 by axis, from our DFT code's perturbation theory with r²SCAN. That functional gives this crystal a direct gap of only 0.16 eV, so the permittivity is a rough one, from a coarse k-mesh that avoids the points of high symmetry. Of three sites it is on the one that is lowest at a charge of −1, by 0.01 and 0.08 eV in PBEsol. Its other charges were started only there, and on another site its levels may differ.", "VASP then ran HSE06 on two of the defect's structures and on the perfect cell, with the atoms held. Those are the states that were stable in r²SCAN or might become so, and the hybrid hasn't tested any other charge. The valence-band top is the perfect cell's highest level, moved by r²SCAN's step from its k-point to the true top, and the gap of 0.9 eV is HSE06's by our DFT code.", "A charge of +1 isn't counted, since its last carriers are probably the band's own, which only so small a cell holds near the defect.", "As the Fermi level rises through the gap, the defect's charge seems to go from +1 to −1. (+1/−1) isn't settled: at a charge of 0, not every starting structure settled in the search for a distortion that traps its hole. The charge of +1 may not be stable at all, since the state at a charge of 0 may lie lower.", "Counting from the valence-band top, the study from r²SCAN's energies, in the same gap, has (+1/−1) unsettled at 0.25 eV. Not all of that study's levels are settled.", "At a charge of −1, it has 3 Cu at 2.33 Å and 1 As at 2.32 Å, where S had 1 As at 2.24 Å and 3 Cu at 2.29 Å. At a charge of +1, it has 3 Cu at 2.30 to 2.37 Å and 1 As at 2.39 Å, where S had 1 As at 2.24 Å and 3 Cu at 2.29 Å.", "At a charge of +1 a carrier has a wide orbital, which in so small a cell gains up to 0.11 eV too much by exchange with itself, so it may be bound that much less.", "Not every starting structure settled in the search for a distortion that traps a hole at a charge of −1, so a lower state at a charge of 0 may have been missed.", "These further numbers aren't settled. By HSE06's own states, at +1 and −1, (+1/−1) lies 0.39 eV above the valence-band top. The energy of so spread a hole depends on the cell. At its one k-point, the perfect crystal's highest filled level lies 0.18 eV below the valence-band top, and the hole gains up to 0.11 eV by exchange with itself.", "The study in r²SCAN has these doubts, which the hybrid hasn't tested. A separate search, for the crystal's doping limits, found this defect lower, with a formation energy at the valence-band top of 3.75 eV at a charge of −2, though perhaps on another site. So a stable charge or a level may be missing or wrong here.", "Another form of this crystal is 2 meV per atom lower, so this one may be unstable to a distortion that this supercell can't hold."]}, "run_times": {"this_property": ["Our DFT code, r²SCAN single point (16 atoms, 36 k-points): 14 s on 4 vCPUs (AMD EPYC).", "Our DFT code, HSE06 single point with band energies, 2 runs (16 atoms, 54 k-points): 2.5 min (bands at 2 k-points) and 2.8 min (bands at 4 k-points) on 16 vCPUs (AMD EPYC).", "Our DFT code, HSE06 single point (16 atoms, 54 k-points): 87 s on 16 vCPUs (AMD EPYC).", "Our DFT code, r²SCAN single point with band energies (16 atoms, 64 k-points, bands at 4 k-points): 14 s on 4 vCPUs (AMD EPYC).", "Our DFT code, r²SCAN DFPT permittivity and Born charges with their ground state (16 atoms, 36 k-points): 4.2 min on 16 vCPUs (AMD EPYC).", "Our DFT code, r²SCAN DFPT Γ-point phonons with their ground state (16 atoms, 36 k-points): 45 min on 16 vCPUs (AMD EPYC).", "pydefect, finite-size charge corrections, 10 runs: 1 to 3 s each on 4 vCPUs, summing to 24 s.", "Its runs, timed or not, include those on the perfect crystal, and the semilocal search for the defect's structures."]}}